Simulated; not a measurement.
{"formula": "LiIn2PuBr6", "space_group": "R-3", "property": "band gap", "method": {"name": "HSE06, without phonons or spin–orbit coupling", "program": "dft", "known_error": "We have no test on such magnets, and in our tests on four magnetic dioxides of actinides HSE06 missed the measured gap by 0.3 eV on average."}, "notes": ["The least direct gap is taken within one spin.", "Spin–orbit coupling, which is left out, splits a partly filled f shell, and may change this gap markedly.", "Coordinates of k are in the reciprocal axes of the conventional cell.", "The remaining notes are on the crystal's structure and ground state.", "A partly filled 5f shell has several states in r²SCAN, and a calculation can end in one that is up to 0.1 eV per atom above the lowest, with another gap and another ranking of the magnetic orders.", "r²SCAN puts the filled 5f levels of plutonium too high and the empty ones too low, so the real gap may be much wider than r²SCAN's, as it was by 1.5 to 2 eV in our tests of three dioxides.", "r²SCAN+rVV10 can choose the wrong magnetic order, or give one to a crystal that really has none."], "caution": "The crystal's structure or ground state is in some doubt; see the notes after the results.", "structure": {"cell": {"a": 7.777, "c": 18.19}, "sites": [["Li", "3a", 0, 0, 0], ["In", "6c", 0, 0, 0.2227], ["Pu", "3b", 0, 0, 0.5], ["Br", "18f", 0.0147, 0.4275, 0.7502]], "relaxed_in": "r²SCAN+rVV10", "starting_structure": "a calculated one from the Alexandria database"}, "values": {"band_gap_eV": 2.9, "gap_type": "indirect, but nearly direct", "valence_top_at": "zone-boundary point k = (0, 0, 1.5)", "conduction_bottom_at": "zone-boundary point k = (0.5, 0, 0.5)", "least_direct_gap_eV": 2.91, "least_direct_gap_at": "zone-boundary point k = (0, 0, 1.5)", "band_gap_with_spin_orbit_eV": null}, "ground_state": {"method": "r²SCAN+rVV10", "program": "dft", "energy_above_hull_meV_per_atom": 36, "band_gap_eV": 1.04, "band_gap_with_spin_orbit_eV": 0.9, "magnetic_order": "ferromagnetic", "kind_of_order_is_decided_in_this_method": false}, "notes_on_the_results": {"notes": ["Both edges belong to the majority spin.", "HSE06 with spin–orbit coupling isn't set up here for magnets. The change that the coupling makes in r²SCAN+rVV10 would leave a gap of 2.76 eV, but what it does to this partly filled shell there needn't hold in HSE06.", "The remaining notes are on the crystal's structure and ground state.", "The crystal's relaxation moved far from the starting structure.", "The crystal's relaxation began in space group R3 with 10 atoms in the primitive cell, and ended within 0.03 Å of the higher symmetry of space group R-3.", "The ground state's moments on plutonium are the spins alone, without the orbital moments that spin–orbit coupling brings. The real moments on plutonium, and their order, may be quite different, or they may vanish.", "The magnetic order is undecided, since the lowest states are too close to rank with confidence.", "A distortion to a lower symmetry strains the crystal by up to 1.1% and shifts atoms by up to 0.09 Å, which is averaged out in the structure that is given.", "The magnetic order is in doubt, since the runs that ranked the orders may have filled the orbitals differently."]}, "run_times": {"this_property": ["HSE06 single point with band energies, 2 runs (10 atoms, 3×3×3 k-mesh, bands at 7 k-points, spin-polarised): 7.2 to 7.5 min each on 16 vCPUs.", "PBEsol+U single point, 2 runs (10 atoms, 12 k-points, spin-polarised): 16 to 32 s each on 4 vCPUs (Intel Xeon).", "PBEsol+U search for the lowest filling of the orbitals (10 atoms, 12 k-points, spin-polarised, light settings): 1.8 min on 4 vCPUs (Intel Xeon).", "Together these used 4.1 vCPU-hours."]}}